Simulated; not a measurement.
{"formula": "Rb2ZrSeS2", "space_group": "Cmcm", "property": "spin–orbit splittings at the band edges", "method": {"name": "r²SCAN with spin–orbit coupling", "program": "dft", "known_error": "In our tests on 11 semiconductors with no atom heavier than tellurium, r²SCAN's split-off energies were typically 5% under the measured ones (in Carrier and Wei, arXiv:cond-mat/0403409), while its gaps are usually too narrow, and its spin splittings have had only one test against measurement (Sakano et al., arXiv:1205.3005)."}, "notes": ["The bands, and so the gap, were made self-consistent with spin–orbit coupling, with no atom moved.", "The crystal has an inversion, which with time reversal keeps every level twofold, so no band's spins are split.", "Coordinates of k are in the reciprocal axes of the conventional cell.", "The remaining notes are on the crystal's structure and ground state.", "The gap in r²SCAN+rVV10 is typically 20 to 30% too narrow, by our tests."], "values": {"r²SCAN_gap_without_the_coupling_eV": 1.88, "r²SCAN_gap_with_the_coupling_eV": 1.87, "valence_top_at": "zone-boundary point k = (1, 0, 0)", "conduction_bottom_at": "zone-boundary point k = (1, 0, 0)", "valence_spin_splitting_meV": 0, "valence_spin_splitting_coefficient_α_eV_Å": 0, "conduction_spin_splitting_meV": 0, "conduction_spin_splitting_coefficient_α_eV_Å": 0}, "structure": {"cell": {"a": 12.11, "b": 9.077, "c": 6.818}, "sites": [["Rb", "8g", 0.1601, 0.1713, 0.25], ["Zr", "4c", 0, 0.5812, 0.25], ["Se", "4c", 0, 0.8547, 0.25], ["S", "8e", 0.3586, 0, 0]], "relaxed_in": "r²SCAN+rVV10", "starting_structure": "a guess, made by putting other elements into another crystal's structure, and relaxing or resizing it with learned potentials"}, "ground_state": {"method": "r²SCAN+rVV10", "program": "dft", "energy_above_hull_meV_per_atom": 0, "magnetic_order": "none"}, "notes_on_the_results": {"notes": ["Without the coupling, neither edge is a threefold level that lies clear of the other bands, so no split-off energy is given.", "The remaining notes are on the crystal's structure and ground state.", "The crystal's relaxation began in space group C2/c with 12 atoms in the primitive cell, and ended within 0.03 Å of the higher symmetry of space group Cmcm."]}, "run_times": {"this_property": ["r²SCAN single point, 2 runs (12 atoms): 19 s (96 k-points) and 22 s (36 k-points) on 4 vCPUs (Intel Xeon).", "r²SCAN single point with band energies (12 atoms, 36 k-points, bands at 56 k-points): 15 s on 16 vCPUs (Intel Xeon).", "r²SCAN single point with band energies (12 atoms, 36 k-points, bands at 4 k-points): 11 s on 4 vCPUs (Intel Xeon).", "r²SCAN+SOC single point with band energies (12 atoms, 36 k-points, with a search for the band edges over many further k-points): 7 s on 16 vCPUs (AMD EPYC).", "Together these used 9.3 vCPU-minutes."]}}